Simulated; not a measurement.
{"formula": "C11H13BrO2Se", "space_group": "Cc", "property": "orbital make-up of the electronic states", "method": {"name": "r²SCAN+rVV10, with Löwdin's projections of the states", "program": "our DFT code", "known_error": "In our tests on 61 crystals, our DFT code and VASP agreed within 0.05 eV on a centre and 1 point on a share nine times in ten, but another choice of orbitals often changes a share by 10 to 60% of itself, and typically moves a centre by 0.1 eV, or by 0.3 for an early metal's d and 0.7 for a metal's p."}, "notes": ["Our DFT code projects the states on free atoms' orbitals, made orthogonal by Löwdin's method, and our own script averages over energy, so counts and shares are approximate.", "A shell's centre is the mean energy of the middle 80% of its filled states, over all its element's atoms, and its marks are the means around their 10% and 90% points. Its count includes its share of the bonds, so a formally empty shell has one too.", "What a shell has below the lowest energy that is counted, as in the 2s bands of N, O and F, is left out, so its count can be short.", "Energies are from the valence-band top, and states are counted down to −12 eV. A shell may have gaps between its marks, so its centre is a mean and needn't be a level. Weight in a distant band can pull a mark far out, and the centre too.", "The shares of the highest filled and the lowest empty state are means over any states that are degenerate with them. Those within 0.3 eV can differ, since a flatter band nearby can outweigh that state.", "The rest of the states lies in shells that aren't named, such as most elements' outer s, or in no orbital, as between the atoms.", "These states are calculated without spin–orbit coupling, which would split Br 4p and Se 4p.", "The remaining notes are on the crystal's structure and ground state.", "In a crystal of molecules, the gap in r²SCAN+rVV10 was typically 35 to 45% narrower than by G₀W₀ in our tests."], "structure": {"cell": {"a": 9.213, "b": 16.884, "c": 8.385, "beta": 118.94}, "sites": [["C", "4a", 0, 0.0603, 0], ["C", "4a", 0.0155, 0.4115, 0.7453], ["C", "4a", 0.0802, 0.3866, 0.6346], ["C", "4a", 0.1388, 0.4208, 0.9439], ["C", "4a", 0.2451, 0.0793, 0.9788], ["C", "4a", 0.2556, 0.2807, 0.0236], ["C", "4a", 0.2724, 0.1316, 0.5729], ["C", "4a", 0.2852, 0.3654, 0.992], ["C", "4a", 0.3142, 0.1028, 0.8681], ["C", "4a", 0.3464, 0.0721, 0.166], ["C", "4a", 0.4824, 0.1201, 0.9464], ["H", "4a", 0.0349, 0.3592, 0.3631], ["H", "4a", 0.0265, 0.113, 0.0856], ["H", "4a", 0.039, 0.007, 0.0839], ["H", "4a", 0.084, 0.4082, 0.0314], ["H", "4a", 0.1396, 0.2566, 0.9162], ["H", "4a", 0.169, 0.1308, 0.4347], ["H", "4a", 0.183, 0.4821, 0.9721], ["H", "4a", 0.294, 0.0539, 0.2512], ["H", "4a", 0.3268, 0.1908, 0.6067], ["H", "4a", 0.3592, 0.2421, 0.0499], ["H", "4a", 0.366, 0.0886, 0.5845], ["H", "4a", 0.4011, 0.3875, 0.1031], ["H", "4a", 0.3678, 0.4426, 0.4045], ["O", "4a", 0.0789, 0.0667, 0.89], ["O", "4a", 0.2052, 0.1097, 0.6878], ["Se", "4a", 0.3114, 0.363, 0.7696], ["Br", "4a", 0.2357, 0.2711, 0.2498]], "relaxed_in": "r²SCAN+rVV10", "starting_structure": "a measured one from the Crystallography Open Database"}, "values": {"filled_shells": {"C 2p": {"electrons_per_atom": 2.7, "centre_eV": -5.79, "lower_mark_eV": -9.4, "upper_mark_eV": -2.3}, "H 1s": {"electrons_per_atom": 0.6, "centre_eV": -6.06, "lower_mark_eV": -9.7, "upper_mark_eV": -3.3}, "O 2p": {"electrons_per_atom": 4.1, "centre_eV": -5.27, "lower_mark_eV": -8.7, "upper_mark_eV": -1.8}, "Se 4p": {"electrons_per_atom": 3.9, "centre_eV": -2.74, "lower_mark_eV": -6.2, "upper_mark_eV": -0.2}, "Br 4p": {"electrons_per_atom": 5.1, "centre_eV": -2.84, "lower_mark_eV": -5.7, "upper_mark_eV": -2.1}}, "shares_within_0.3_eV_of_the_valence_band_top_percent": {"C 2p": 45, "Se 4p": 31, "O 2p": 17, "H 1s": 3, "Br 4p": 1, "the rest": 2}, "shares_within_0.3_eV_of_the_conduction_band_bottom_percent": {"C 2p": 36, "Se 4p": 23, "Br 4p": 17, "H 1s": 4, "O 2p": 1, "the rest": 20}, "shares_of_the_highest_filled_state_percent": {"C 2p": 46, "Se 4p": 28, "O 2p": 20, "H 1s": 3, "Br 4p": 1, "the rest": 2}, "shares_of_the_lowest_empty_state_percent": {"C 2p": 33, "Se 4p": 26, "Br 4p": 16, "H 1s": 4, "the rest": 20}}, "ground_state": {"method": "r²SCAN+rVV10", "program": "our DFT code", "energy_above_hull_meV_per_atom": 211, "magnetic_order": "none"}, "notes_on_the_results": {"notes": ["The remaining notes are on the crystal's structure and ground state.", "Its volume ends 6% smaller than in the measured structure from which it began. The calculation leaves out thermal and zero-point expansion."]}, "run_times": {"this_property": ["Our DFT code, r²SCAN+rVV10 single point with density of states (56 atoms, 4×4×4 k-mesh, 8×8×8 k-mesh for the density of states): 2.6 min on 16 vCPUs (AMD EPYC)."]}}